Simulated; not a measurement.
{"series": "Cl atoms in place of O in amorphous In₂O₃", "what_changes": "the site, named by the metals about the O that was taken out", "about": "These values are gathered from the members' own records, and the series may have further members that aren't given here. A pair of members is compared in the methods that have both. The methods disagree on it if two put it in opposite orders, each by more than any stated margin, and it's otherwise too close to tell if one is within that margin. Signs are counted likewise. A percentage is null where the mean size is within the margin. Agreement between methods doesn't show that they're right.", "quantities": [{"quantity": "the level (+1/−1) from the conduction edge, in eV"}, {"quantity": "the formation energy at charge +1, in eV"}, {"quantity": "the formation energy at charge −1, in eV"}, {"quantity": "the barrier of the lowest hop found at charge +1 (Cl moves to another place), in eV"}, {"quantity": "the Fermi level at which the ion at charge +1 would take two electrons and part into a neutral vacancy and a distant ion, from the conduction edge, in eV"}, {"quantity": "the energy of filling the same site's vacancy from ½Cl₂, from charge 0 to +1, with electrons at the conduction edge, in eV", "methods_and_checks": ["Plane-wave PAW DFT in our DFT code, in periodic amorphous cells of about 72 metal atoms that a learned potential quenched and r²SCAN relaxed. r²SCAN found the structures, and the hybrids are single points there. DD-PBE0 has 1/ε∞ of exact exchange, and HISS is a double range-separated hybrid. Each site is an O that was chosen at random, apart from its cell's others. \"HSE06, relaxed\" is no single point, but has each structure converged again in HSE06. At each charge DFT relaxed starting structures about the site. Where a first round of those gave a form of the wanted sort, with an even number of electrons, a learned potential proposed more. The lowest form of that sort was taken, which needn't be the lowest in the cell. Where hops were searched, it then settled, step by step, into any lower minimum that it reaches with its charge kept, either over less than 0.2 eV or, if that minimum is no hop away, by a way no higher than its lowest hop. The film wasn't annealed about it. At +1 it's the ion Cl⁻ at the chosen O's site, or within 2.5 Å of it. At −1, r²SCAN searched for a form that traps two further electrons on metals, of which one lies within 4.2 Å of that site or of the ion. Where there is none, or the level (+1/−1) lies over the conduction edge, it's a shallow donor as far as this search shows, and any such trap is at most metastable. Its starts had the ion at or beside its site, so that form and level are for an ion that has had no time to diffuse away. Parting into a neutral vacancy and a distant ion is often lower, and is estimated apart, where both were calculated. That adds the vacancy's formation energy to that of the added ion that is its cell's lowest in r²SCAN, with no interaction or barrier. Charge 0 wasn't searched, since all three traps of one electron that we tested gave it to the band in a larger cell. A formation energy has the Fermi level at the same method's conduction edge, counts Cl from ½Cl₂ and O from ½O₂ at rest, and has Kumagai and Oba's correction for a charge's images. A level (q/q′) is the Fermi level at which those charges' lowest forms tie. Unless they say otherwise, levels are counted from the same method's conduction edge in the perfect cell, with its atoms at rest, so a positive one is in the band. The valence edge is that cell's highest filled level, and a level under it means that the holes would rather be in the band. Two charges' forms may lie at different places, and what is calculated from both then includes the energy of that move. A site that has no such form, as one that traps nothing, has no value. At 30 sites of ten such defects in three compositions, r²SCAN's search was repeated with up to twice the starts and other random shakes. Of their 55 forms, 51 kept their energy within 0.05 eV. The other four differed by 0.3 to 0.5 eV (20 to 35% of r²SCAN's mean gap), two each way, so a search can miss a lower form. The two that fell were among the five traps beside F or Cl, so the level (+1/−1) may well be too high, there by 0.15 eV. In cells four times as large, relaxed again in r²SCAN at the lower cutoff and with no new search, 55 formation energies moved by 0.13 eV, and 39 levels by 0.12 (root mean squares; both about 9% of that gap). Those of charged added O, of two holes and of two trapped electrons moved by up to 0.5. At the same structures, 16 r²SCAN levels differed in VASP by 0.04 eV, and 47 formation energies by 0.08 (root mean squares; 3 and 6% of that gap). At 15 sites this defect's formation energy at +1 was higher there, by 0.13 eV (9%) on average, for a reason that we haven't traced. From each method's conduction edge, 27 two-electron levels of added O, and of N, F or Cl in an O's place, lay on average 0.60 eV higher in r²SCAN than in the RPA with G₀W₀'s edge, and 0.42 higher in HSE06 (20 and 14% of G₀W₀'s gap). DD-PBE0's and HISS's differed from the RPA's by 2 and 4% of it (root mean squares). No energy or level of this defect in an amorphous film was compared with a measurement, so those and their trends with composition are unchecked. In crystals, the enthalpies of making ZnCl₂, GaCl₃ and InCl₃ from their metals' oxides and Cl₂, with O₂ given off, were compared with measured ones, at 298 K and with r²SCAN's harmonic modes. HSE06's were 0.06 eV off for each Cl (a root mean square; 25% of these small enthalpies), within our bar of 0.2 eV, r²SCAN's 28%, DD-PBE0's 24% and HISS's 9%. HSE06's changes between metals were off by 12% of the measured changes, within our bar of 50%. None has dispersion, which would lower these open crystals, so errors may cancel there. HSE06's gap of amorphous InGaZnO₄ is 21% under measured ones, and DD-PBE0's and HISS's are 8 to 9% over."], "members": [{"member": "cell 2, site 152 (In4)", "note": "The bare vacancy is shallow in r²SCAN.", "r²SCAN": -2.5, "HSE06": -2.05, "DD-PBE0": -1.79, "HISS": -2.14, "HSE06, relaxed": -2.04}, {"member": "cell 4, site 148 (In4)", "r²SCAN": -1.67, "HSE06": -1.3, "DD-PBE0": -1.03, "HISS": -1.37, "HSE06, relaxed": -1.27}, {"member": "cell 6, site 162 (In4)", "note": "The bare vacancy is shallow in r²SCAN.", "r²SCAN": -1.88, "HSE06": -1.63, "DD-PBE0": -1.35, "HISS": -1.85}, {"member": "cell 7, site 129 (In4)", "note": "The bare vacancy is shallow in r²SCAN.", "r²SCAN": -2.01, "HSE06": -1.58, "DD-PBE0": -1.32, "HISS": -1.54, "HSE06, relaxed": -1.55}], "agreement": {"margin": 0.05, "all methods": {"on_each_member's_sign": {"agree": 4, "disagree": 0}, "on_each_pair's_order": {"agree": 5, "disagree": 1}}, "HSE06 against r²SCAN": {"on_each_member's_sign": {"agree": 4, "disagree": 0}, "on_each_pair's_order": {"agree": 5, "disagree": 0, "too_close_to_tell": 1}, "mean_difference": 0.375, "mean_absolute_difference_as_percent_of_the_mean_size": 18.6, "mean_absolute_difference_in_changes_between_members_as_percent_of_their_mean_size": 25.2}, "DD-PBE0 against r²SCAN": {"on_each_member's_sign": {"agree": 4, "disagree": 0}, "on_each_pair's_order": {"agree": 5, "disagree": 0, "too_close_to_tell": 1}, "mean_difference": 0.642, "mean_absolute_difference_as_percent_of_the_mean_size": 31.9, "mean_absolute_difference_in_changes_between_members_as_percent_of_their_mean_size": 22.5}, "HISS against r²SCAN": {"on_each_member's_sign": {"agree": 4, "disagree": 0}, "on_each_pair's_order": {"agree": 5, "disagree": 1}, "mean_difference": 0.29, "mean_absolute_difference_as_percent_of_the_mean_size": 14.4, "mean_absolute_difference_in_changes_between_members_as_percent_of_their_mean_size": 52.7}, "HSE06, relaxed against r²SCAN": {"on_each_member's_sign": {"agree": 3, "disagree": 0}, "on_each_pair's_order": {"agree": 3, "disagree": 0}, "mean_difference": 0.44, "mean_absolute_difference_as_percent_of_the_mean_size": 21.4, "mean_absolute_difference_in_changes_between_members_as_percent_of_their_mean_size": 7.2}}}, {"quantity": "the energy of filling the same site's vacancy from ½Cl₂, from charge +2 to +1, with electrons at the conduction edge, in eV", "methods_and_checks": ["Plane-wave PAW DFT in our DFT code, in periodic amorphous cells of about 72 metal atoms that a learned potential quenched and r²SCAN relaxed. r²SCAN found the structures, and the hybrids are single points there. DD-PBE0 has 1/ε∞ of exact exchange, and HISS is a double range-separated hybrid. Each site is an O that was chosen at random, apart from its cell's others. \"HSE06, relaxed\" is no single point, but has each structure converged again in HSE06. At each charge DFT relaxed starting structures about the site. Where a first round of those gave a form of the wanted sort, with an even number of electrons, a learned potential proposed more. The lowest form of that sort was taken, which needn't be the lowest in the cell. Where hops were searched, it then settled, step by step, into any lower minimum that it reaches with its charge kept, either over less than 0.2 eV or, if that minimum is no hop away, by a way no higher than its lowest hop. The film wasn't annealed about it. At +1 it's the ion Cl⁻ at the chosen O's site, or within 2.5 Å of it. At −1, r²SCAN searched for a form that traps two further electrons on metals, of which one lies within 4.2 Å of that site or of the ion. Where there is none, or the level (+1/−1) lies over the conduction edge, it's a shallow donor as far as this search shows, and any such trap is at most metastable. Its starts had the ion at or beside its site, so that form and level are for an ion that has had no time to diffuse away. Parting into a neutral vacancy and a distant ion is often lower, and is estimated apart, where both were calculated. That adds the vacancy's formation energy to that of the added ion that is its cell's lowest in r²SCAN, with no interaction or barrier. Charge 0 wasn't searched, since all three traps of one electron that we tested gave it to the band in a larger cell. A formation energy has the Fermi level at the same method's conduction edge, counts Cl from ½Cl₂ and O from ½O₂ at rest, and has Kumagai and Oba's correction for a charge's images. A level (q/q′) is the Fermi level at which those charges' lowest forms tie. Unless they say otherwise, levels are counted from the same method's conduction edge in the perfect cell, with its atoms at rest, so a positive one is in the band. The valence edge is that cell's highest filled level, and a level under it means that the holes would rather be in the band. Two charges' forms may lie at different places, and what is calculated from both then includes the energy of that move. A site that has no such form, as one that traps nothing, has no value. At 30 sites of ten such defects in three compositions, r²SCAN's search was repeated with up to twice the starts and other random shakes. Of their 55 forms, 51 kept their energy within 0.05 eV. The other four differed by 0.3 to 0.5 eV (20 to 35% of r²SCAN's mean gap), two each way, so a search can miss a lower form. The two that fell were among the five traps beside F or Cl, so the level (+1/−1) may well be too high, there by 0.15 eV. In cells four times as large, relaxed again in r²SCAN at the lower cutoff and with no new search, 55 formation energies moved by 0.13 eV, and 39 levels by 0.12 (root mean squares; both about 9% of that gap). Those of charged added O, of two holes and of two trapped electrons moved by up to 0.5. At the same structures, 16 r²SCAN levels differed in VASP by 0.04 eV, and 47 formation energies by 0.08 (root mean squares; 3 and 6% of that gap). At 15 sites this defect's formation energy at +1 was higher there, by 0.13 eV (9%) on average, for a reason that we haven't traced. From each method's conduction edge, 27 two-electron levels of added O, and of N, F or Cl in an O's place, lay on average 0.60 eV higher in r²SCAN than in the RPA with G₀W₀'s edge, and 0.42 higher in HSE06 (20 and 14% of G₀W₀'s gap). DD-PBE0's and HISS's differed from the RPA's by 2 and 4% of it (root mean squares). No energy or level of this defect in an amorphous film was compared with a measurement, so those and their trends with composition are unchecked. In crystals, the enthalpies of making ZnCl₂, GaCl₃ and InCl₃ from their metals' oxides and Cl₂, with O₂ given off, were compared with measured ones, at 298 K and with r²SCAN's harmonic modes. HSE06's were 0.06 eV off for each Cl (a root mean square; 25% of these small enthalpies), within our bar of 0.2 eV, r²SCAN's 28%, DD-PBE0's 24% and HISS's 9%. HSE06's changes between metals were off by 12% of the measured changes, within our bar of 50%. None has dispersion, which would lower these open crystals, so errors may cancel there. HSE06's gap of amorphous InGaZnO₄ is 21% under measured ones, and DD-PBE0's and HISS's are 8 to 9% over."], "members": [{"member": "cell 2, site 152 (In4)", "r²SCAN": -1.41, "HSE06": -1.27, "DD-PBE0": -1.56, "HISS": -1.96, "HSE06, relaxed": -1.31}, {"member": "cell 3, site 153 (In4)", "r²SCAN": -0.92, "HSE06": -0.92, "DD-PBE0": -1.2, "HISS": -1.74, "HSE06, relaxed": -0.98}, {"member": "cell 4, site 148 (In4)", "r²SCAN": -1.15, "HSE06": -1.04, "DD-PBE0": -1.33, "HISS": -1.73, "HSE06, relaxed": -1.08}, {"member": "cell 5, site 174 (In3)", "r²SCAN": -0.81, "HSE06": -0.72, "DD-PBE0": -1.0, "HISS": -1.46, "HSE06, relaxed": -0.77}, {"member": "cell 7, site 129 (In4)", "r²SCAN": -1.15, "HSE06": -0.98, "DD-PBE0": -1.28, "HISS": -1.56, "HSE06, relaxed": -1.02}], "agreement": {"margin": 0.05, "all methods": {"on_each_member's_sign": {"agree": 5, "disagree": 0}, "on_each_pair's_order": {"agree": 7, "disagree": 1, "too_close_to_tell": 2}}, "HSE06 against r²SCAN": {"on_each_member's_sign": {"agree": 5, "disagree": 0}, "on_each_pair's_order": {"agree": 9, "disagree": 0, "too_close_to_tell": 1}, "mean_difference": 0.102, "mean_absolute_difference_as_percent_of_the_mean_size": 9.4, "mean_absolute_difference_in_changes_between_members_as_percent_of_their_mean_size": 27.3}, "DD-PBE0 against r²SCAN": {"on_each_member's_sign": {"agree": 5, "disagree": 0}, "on_each_pair's_order": {"agree": 9, "disagree": 0, "too_close_to_tell": 1}, "mean_difference": -0.186, "mean_absolute_difference_as_percent_of_the_mean_size": 17.1, "mean_absolute_difference_in_changes_between_members_as_percent_of_their_mean_size": 23.8}, "HISS against r²SCAN": {"on_each_member's_sign": {"agree": 5, "disagree": 0}, "on_each_pair's_order": {"agree": 7, "disagree": 1, "too_close_to_tell": 2}, "mean_difference": -0.602, "mean_absolute_difference_as_percent_of_the_mean_size": 55.3, "mean_absolute_difference_in_changes_between_members_as_percent_of_their_mean_size": 64.3}, "HSE06, relaxed against r²SCAN": {"on_each_member's_sign": {"agree": 5, "disagree": 0}, "on_each_pair's_order": {"agree": 8, "disagree": 0, "too_close_to_tell": 2}, "mean_difference": 0.056, "mean_absolute_difference_as_percent_of_the_mean_size": 7.4, "mean_absolute_difference_in_changes_between_members_as_percent_of_their_mean_size": 30.8}}}]}